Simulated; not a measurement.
{"formula": "W3MoTe2Se6", "space_group": "P-6m2", "property": "refractive index and optical absorption", "method": {"name": "r²SCAN with spin–orbit coupling, by independent particles, with the shift that would give HSE06's gap without the coupling, and without excitons, local fields or phonons", "program": "dft", "known_error": "In our tests it missed 15 measured gaps of compounds of Tl, Pb or Bi by 0.4 eV on average, mostly too low, and eight refractive indices were 4% too high."}, "notes": ["Each transition is smeared by 0.1 eV, which limits how well an onset is placed.", "Local fields would lower the index and the absorption most for light polarised perpendicular to its layers. In our tests on four layered semiconductors, that index less the one within the layers was 0.2 to 0.6 too high, so a large birefringence may be half the real one, and a small one many times too small or of the wrong sign.", "The remaining notes are on the crystal's structure and ground state.", "The ground state's two gaps alone don't show whether spin–orbit coupling has inverted the bands.", "Without spin–orbit coupling, a narrow gap in r²SCAN+rVV10 of a compound of Sb, Te, Hg or Tl can be too wide as well as too narrow.", "With spin–orbit coupling a gap in r²SCAN+rVV10 is usually too narrow, unless the bands are inverted, so it needn't be nearer the real one than the gap without."], "caution": "Some of these results are doubtful; see the notes after them.", "values": {"refractive_index_at_long_wavelengths": 3.65, "electronic_permittivity": 13.3, "refractive_index_at_589_nm": 4.29, "refractive_index_at_589_nm_by_polarisation": {"across c": 4.65, "along c": 3.49}, "birefringence_at_long_wavelengths": 0.768, "birefringence_at_589_nm": 1.166, "abbe_number": null, "onset_of_direct_absorption_at_1_per_μm_eV": 1.35, "onset_above_band_gap_eV": 0.69, "onset_of_direct_absorption_at_10_per_μm_eV": 1.86, "direct_absorption_at_589_nm_per_μm": 16, "efficiency_of_an_ideal_solar_cell_0.5_μm_thick_by_direct_absorption_percent": 12.4}, "structure": {"cell": {"a": 3.357, "c": 26.837}, "sites": [["W", "1a", 0, 0, 0], ["W", "2h", "1/3", "2/3", 0.2573], ["Mo", "1b", 0, 0, 0.5], ["Te", "2h", "1/3", "2/3", 0.0698], ["Se", "2g", 0, 0, 0.196], ["Se", "2g", 0, 0, 0.3186], ["Se", "2h", "1/3", "2/3", 0.4389]], "relaxed_in": "r²SCAN+rVV10", "starting_structure": "a calculated one from the Alexandria database"}, "ground_state": {"method": "r²SCAN+rVV10", "program": "dft", "energy_above_hull_meV_per_atom": 45, "magnetic_order": "none"}, "notes_on_the_results": {"notes": ["Every transition is moved up by 0.29 eV, which without the coupling would make the least direct gap 0.88 eV, as in HSE06. The coupling narrows r²SCAN's least direct gap by 0.22 eV, to 0.37 eV, which the shift makes 0.66 eV. It narrows r²SCAN's band gap by 0.22 eV, and the same change turns the 0.88 eV in HSE06 into 0.66 eV.", "Direct absorption that is under 1 per μm, but can still matter in a thick piece, begins at the least direct gap of 0.66 eV.", "Some polarisation reaches 1 per μm at 1.33 eV, and at 1.65 eV all of them do, a spread of 0.32 eV. By axis, it is first reached at 1.33 eV across c and 1.65 eV along c.", "Up to 8 eV, the mean ε₂, smoothed by 0.1 eV, has peaks of 15 at 3.1 eV and 14 at 5.0 eV.", "Light of 589 nm lies above the direct gap, so the index there is the real part of a complex one, which we haven't tested and which can change fast with the wavelength. The mean index rises by 0.2385 from 656 to 486 nm, for an Abbe number of 13.8, which doesn't count, since the crystal absorbs at or near those wavelengths.", "Sunlight (AM1.5G) offers 61.1 mA/cm² above the band gap of 0.66 eV, of which a film 500 nm thick on a mirror, with no reflection at its front, absorbs 35.8. With only the radiative loss of a perfect absorber with that gap, a film's efficiency would be 12.4%.", "Without the coupling, by the same functional and shift, absorption would reach 1 per μm at 1.53 eV, which is 0.65 eV above its band gap of 0.88 eV; the spread between polarisations would be 0.44 eV; at 589 nm the absorption would be 16 per μm and the index 4.22; a film's efficiency would be 16.0%.", "The onsets share the error of HSE06's gap. In our tests on 27 semiconductors to which it gave under 1 eV, HSE06 missed the measured gap by 0.2 eV on average.", "The remaining notes are on the crystal's structure and ground state.", "Another structure of this formula, one from the Materials Project in space group P-6m2 too but with its atoms arranged differently, lies 20 meV per atom below the crystal."]}, "run_times": {"this_property": ["r²SCAN single point, 2 runs (12 atoms): 9 s (49 k-points) and 24 s (242 k-points) on 4 vCPUs (AMD EPYC).", "r²SCAN single point with band energies (12 atoms, 162 k-points, bands at 66 k-points): 14 s on 16 vCPUs (AMD EPYC).", "r²SCAN single point with band energies (12 atoms, 162 k-points, bands at 9 k-points): 22 s on 4 vCPUs (AMD EPYC).", "HSE06 single point with band energies (12 atoms, 64 k-points, bands at 5 k-points): 44 s on 16 vCPUs (AMD EPYC).", "HSE06 single point (12 atoms, 64 k-points): 25 s on 16 vCPUs (AMD EPYC).", "r²SCAN+SOC single point with band energies (12 atoms, 64 k-points, with a search for the band edges over many further k-points): 15 s on 16 vCPUs (AMD EPYC).", "r²SCAN+SOC single point with independent-particle optics (12 atoms, 200 k-points, 12,800-point k-mesh for the optics, 324 bands): 27 min on 16 vCPUs (AMD EPYC).", "r²SCAN single point with independent-particle optics (12 atoms, 200 k-points, 12,800-point k-mesh for the optics, 162 bands): 3.5 min on 16 vCPUs (AMD EPYC).", "r²SCAN single point with independent-particle optics (12 atoms, 242 k-points, 162 bands, k·p interpolation between the k-points): 1.8 min on 4 vCPUs (AMD EPYC).", "Together these used 8.8 vCPU-hours."]}}